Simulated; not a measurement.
{"material": "amorphous CaMgO₂ on monolayer MoS₂", "family": "amorphous insulators on monolayer channels", "design": {"channel": "MoS2", "host": "Ca", "guest": "Mg", "share": 0.5, "nitrogen": 0}, "what": "one periodic stack of amorphous CaMgO₂ and monolayer MoS₂, with two interfaces", "formula": "Ca33Mg33Mo12H8O70S24", "method": "A stack is periodic, with one perfect trigonal prismatic sheet of 12 formula units between the two faces of a film of the insulator. The film was melted and quenched alone by the learned potential PET-MAD, with every mass set to 25 u, and four hydrogens on each face, which extra anions balance (two H₂O in an oxide). Restraints kept it within 21 Å, the anions apart, and each hydrogen on an anion near its face. That potential, with D3's dispersion, laid the sheet on the film and set the stack's height. Then r²SCAN+rVV10 relaxed its atoms for up to about eight steps at Γ, and r²SCAN at one other k-point lined up the sheet and the film's middle by the potentials at their atoms. The insulator's edges are medians over 6 cells of the glass alone, which PET-MAD quenched and r²SCAN relaxed. They are from PBE0 with 1/ε∞ of exact exchange, in one snapshot of PET-MAD's zero-point and 300 K vibrations. The sheet is cut from the 2H crystal, as r²SCAN+rVV10 relaxes that. Its edges are the free sheet's in HSE06, each moved as spin–orbit coupling moves r²SCAN's. The code is our DFT code, but for the crystal, the spin–orbit shifts and the glass's ε∞, which are VASP's.", "check_against_measurements": {"summary": "This method failed its check, against 20 barriers for holes by photoemission on MoS₂ and WS₂ of one or more layers. A change of insulator was 1.31 eV off (root mean square), where 0.5 was allowed and predicting no change gives 1.28. The values were 1.0 eV off, and the worst, one each of TiO₂ and ZnO, 2.5 eV. Three changes of channel on silica were 0.95 eV off, against 0.57. Six conduction edges by internal photoemission were from 0.4 eV too low to 1.4 eV too high. These figures are from before hydrogen was tethered to the anions in the melt. The channel's gap, which the barrier for electrons subtracts, is unchecked, as are the density, the permittivity and the bonds.", "properties": {}}, "caveats": ["The barriers rest on the dipoles of the film's faces, which the potential and the assumed amount of hydrogen set, and the standard errors leave that out. The potential feels no long-range field, and nothing keeps a film unpolarised. So a stack's barriers are for the film's middle, between faces whose own can differ by 2 eV. An insulator that is grown on a sheet may meet it quite differently, and its screening of the sheet's gap isn't included.", "A stack has a gap if r²SCAN gives it over 0.3 eV at its one k-point. The others are averaged in, and the mean is unsound if they are the majority.", "By our own rule, a cell is partly crystallised if its cations' strongest Bragg peak is over half a perfect crystal's. Glassy ones have 0.15 to 0.4 of it, and some lie between.", "The hybrid's gaps of these glasses can miss those of real films by about 2 eV either way. Silica's is 9.9 eV against a measured 8.9 (Afanas'ev and Stesmans, 2000).", "The quick quench leaves defects in some films, such as molecules of water, or silicon with under four anions."], "this_stack": {"electron_barrier_ev": 3.244, "hole_barrier_ev": -0.058, "r2scan_gap_at_one_k_point_ev": 0.155}, "mean_of_all_stacks": {"electron_barrier_ev": 3.368, "hole_barrier_ev": -0.182, "percent_with_a_gap": 50.0}, "partly_crystallised": false, "strongest_bragg_peak_of_the_cations": 0.266, "closest_pair_across_without_hydrogen": {"atoms": "S–O", "angstrom": 2.64}, "hydrogens_on_no_anion": 0, "oxygens_with_two_or_more_hydrogens": 0, "quench_ps": 15.6, "structure_from_learned_potential": {"lattice_angstrom": [[11.0, 0.0, 0.0], [-5.5, 9.526, 0.0], [0.0, 0.0, 26.04]], "sites_fractional": [["Mo", 0.1562, 0.6698, 0.0618], ["S", 0.8225, 0.3343, 0.001], ["S", 0.8227, 0.3391, 0.1205], ["Mo", 0.3219, 0.0027, 0.0627], ["S", 0.9925, 0.6727, 0.001], ["S", 0.9874, 0.6692, 0.1206], ["Mo", 0.1552, 0.1708, 0.062], ["S", 0.8253, 0.8428, 0.0011], ["S", 0.8207, 0.8359, 0.1203], ["Mo", 0.3215, 0.5034, 0.061], ["S", 0.989, 0.1707, 0.0019], ["S", 0.9887, 0.1713, 0.1215], ["Mo", 0.4889, 0.8371, 0.0617], ["S", 0.155, 0.5034, 0.0013], ["S", 0.1562, 0.5034, 0.1212], ["Mo", 0.4849, 0.3341, 0.0596], ["S", 0.1578, 0.0053, 0.0024], ["S", 0.1548, 0.004, 0.1219], ["Mo", 0.6554, 0.674, 0.0585], ["S", 0.3177, 0.3358, 0.0015], ["S", 0.3239, 0.3387, 0.121], ["Mo", 0.8225, 0.0051, 0.0618], ["S", 0.4862, 0.6711, 0.0005], ["S", 0.4906, 0.6698, 0.12], ["Mo", 0.6564, 0.1699, 0.0619], ["S", 0.3219, 0.8367, 0.0027], ["S", 0.3224, 0.8357, 0.1219], ["Mo", 0.8251, 0.5037, 0.0591], ["S", 0.4885, 0.1657, 0.0026], ["S", 0.4901, 0.173, 0.1215], ["Mo", 0.9899, 0.838, 0.0613], ["S", 0.6549, 0.5031, 0.9996], ["S", 0.6554, 0.5057, 0.1141], ["Mo", 0.9892, 0.3369, 0.0614], ["S", 0.6555, 0.004, 0.0022], ["S", 0.6557, 0.0037, 0.1217], ["O", 0.5723, 0.2296, 0.8061], ["Ca", 0.2256, 0.5596, 0.3181], ["O", 0.3288, 0.9171, 0.4374], ["O", 0.5411, 0.6891, 0.851], ["Ca", 0.8245, 0.8244, 0.4975], ["O", 0.2208, 0.3671, 0.3547], ["Ca", 0.7974, 0.3378, 0.777], ["O", 0.6122, 0.2947, 0.7056], ["Mg", 0.5253, 0.3755, 0.6622], ["Ca", 0.7633, 0.7122, 0.7192], ["O", 0.4045, 0.6543, 0.2504], ["O", 0.7728, 0.2008, 0.4839], ["O", 0.3713, 0.8338, 0.5665], ["Mg", 0.1065, 0.7715, 0.2862], ["Ca", 0.9382, 0.1359, 0.8198], ["Ca", 0.7101, 0.0322, 0.6706], ["Mg", 0.5019, 0.6814, 0.5045], ["O", 0.0928, 0.6536, 0.4855], ["Mg", 0.3126, 0.1748, 0.5982], ["Ca", 0.9327, 0.9714, 0.6099], ["O", 0.4396, 0.306, 0.901], ["Ca", 0.8466, 0.8123, 0.3255], ["Mg", 0.3806, 0.3339, 0.3596], ["Mg", 0.7978, 0.0587, 0.452], ["O", 0.4064, 0.989, 0.8835], ["Mg", 0.9523, 0.5788, 0.54], ["O", 0.9833, 0.1776, 0.6466], ["O", 0.6557, 0.0201, 0.3943], ["Ca", 0.3379, 0.1538, 0.8337], ["Mg", 0.7312, 0.8407, 0.8653], ["Ca", 0.1446, 0.0992, 0.7086], ["O", 0.1351, 0.1672, 0.8633], ["O", 0.4066, 0.2956, 0.2847], ["Mg", 0.7567, 0.0596, 0.3236], ["Ca", 0.5365, 0.7719, 0.3873], ["Mg", 0.1252, 0.568, 0.6679], ["Ca", 0.2474, 0.4046, 0.4406], ["Ca", 0.5914, 0.5124, 0.8676], ["O", 0.3504, 0.7792, 0.3506], ["O", 0.2492, 0.2488, 0.5444], ["O", 0.0506, 0.7106, 0.7936], ["O", 0.9661, 0.0455, 0.3246], ["Mg", 0.2887, 0.9317, 0.3622], ["Mg", 0.4964, 0.6145, 0.7789], ["Mg", 0.6926, 0.3216, 0.4765], ["Ca", 0.1904, 0.3553, 0.6055], ["O", 0.2732, 0.5267, 0.6707], ["O", 0.7736, 0.5726, 0.6521], ["O", 0.8373, 0.8775, 0.7998], ["Mg", 0.8926, 0.7277, 0.8189], ["Ca", 0.0105, 0.7455, 0.634], ["O", 0.3087, 0.273, 0.6605], ["Mg", 0.4364, 0.4016, 0.5259], ["Mg", 0.0815, 0.1534, 0.5033], ["O", 0.0821, 0.5503, 0.3866], ["O", 0.8037, 0.1306, 0.7467], ["O", 0.2986, 0.1207, 0.3737], ["Mg", 0.8568, 0.5461, 0.2523], ["O", 0.2924, 0.6105, 0.7898], ["Mg", 0.6799, 0.9374, 0.7788], ["O", 0.9274, 0.7454, 0.5526], ["Ca", 0.3979, 0.7815, 0.8517], ["O", 0.6183, 0.1022, 0.2889], ["Ca", 0.2161, 0.393, 0.83], ["Ca", 0.512, 0.5209, 0.2714], ["O", 0.5128, 0.3326, 0.5876], ["Mg", 0.2456, 0.7077, 0.4251], ["O", 0.7471, 0.4174, 0.3069], ["O", 0.0709, 0.8265, 0.3536], ["O", 0.9748, 0.4431, 0.714], ["O", 0.0397, 0.5738, 0.2771], ["O", 0.1351, 0.2666, 0.7541], ["O", 0.831, 0.7796, 0.4133], ["O", 0.6618, 0.8511, 0.3046], ["Ca", 0.5741, 0.2599, 0.2519], ["O", 0.6742, 0.4964, 0.2229], ["Ca", 0.0574, 0.9977, 0.4011], ["Ca", 0.2046, 0.8864, 0.5213], ["Ca", 0.6108, 0.9485, 0.564], ["Ca", 0.6384, 0.5399, 0.4197], ["O", 0.0396, 0.5552, 0.6016], ["O", 0.9937, 0.374, 0.821], ["O", 0.4963, 0.9427, 0.7879], ["Ca", 0.4985, 0.6579, 0.6459], ["Ca", 0.8103, 0.3915, 0.6498], ["Ca", 0.9678, 0.6689, 0.4176], ["O", 0.6979, 0.8492, 0.6158], ["O", 0.4155, 0.4063, 0.7994], ["Mg", 0.0293, 0.2245, 0.358], ["O", 0.1928, 0.7623, 0.6843], ["O", 0.0112, 0.1773, 0.4324], ["Mg", 0.9282, 0.4531, 0.3352], ["Ca", 0.6646, 0.2306, 0.3622], ["Mg", 0.3282, 0.9011, 0.6317], ["O", 0.9341, 0.7583, 0.2525], ["Mg", 0.529, 0.0004, 0.457], ["O", 0.7228, 0.1737, 0.5981], ["Mg", 0.9871, 0.268, 0.7147], ["O", 0.8915, 0.0445, 0.5315], ["O", 0.3551, 0.6318, 0.4545], ["O", 0.5896, 0.7822, 0.7279], ["O", 0.5243, 0.559, 0.3543], ["Mg", 0.4854, 0.0961, 0.738], ["Ca", 0.7016, 0.5736, 0.5748], ["O", 0.406, 0.5538, 0.5635], ["O", 0.4164, 0.3479, 0.4446], ["O", 0.6223, 0.601, 0.4992], ["O", 0.074, 0.3618, 0.5213], ["O", 0.8121, 0.7196, 0.8892], ["O", 0.7261, 0.561, 0.7921], ["Mg", 0.3104, 0.4009, 0.7168], ["Ca", 0.9655, 0.3794, 0.4463], ["O", 0.4887, 0.9803, 0.676], ["O", 0.7664, 0.4221, 0.5399], ["Mg", 0.0862, 0.5541, 0.7835], ["O", 0.1401, 0.0184, 0.4773], ["Mg", 0.5689, 0.3934, 0.7633], ["Ca", 0.448, 0.8895, 0.2737], ["O", 0.8809, 0.2626, 0.3494], ["Mg", 0.1309, 0.8462, 0.7391], ["O", 0.7156, 0.0105, 0.855], ["Ca", 0.2059, 0.0959, 0.29], ["O", 0.212, 0.9742, 0.6035], ["O", 0.5086, 0.1572, 0.4937], ["O", 0.5194, 0.5145, 0.708], ["O", 0.621, 0.8797, 0.4828], ["O", 0.2822, 0.0397, 0.753], ["Mg", 0.6078, 0.2365, 0.5628], ["Mg", 0.3421, 0.1349, 0.451], ["O", 0.9874, 0.8748, 0.6934], ["Mg", 0.8828, 0.2231, 0.5491], ["Ca", 0.2268, 0.6032, 0.5428], ["O", 0.2814, 0.9447, 0.279], ["Ca", 0.385, 0.7864, 0.7279], ["Mg", 0.5834, 0.0814, 0.8439], ["O", 0.7807, 0.4369, 0.4184], ["H", 0.6682, 0.5155, 0.187], ["H", 0.6034, 0.7935, 0.2769], ["H", 0.9249, 0.7896, 0.2191], ["H", 0.3761, 0.6375, 0.2149], ["H", 0.1423, 0.16, 0.8998], ["H", 0.8628, 0.7306, 0.9203], ["H", 0.4021, 0.0057, 0.9194], ["H", 0.4538, 0.2713, 0.9327]]}, "structure_after_r2scan": {"lattice_angstrom": [[11.0, 0.0, 0.0], [-5.5, 9.526, 0.0], [0.0, 0.0, 26.04]], "sites_fractional": [["Mo", 0.0804, 0.682, 0.0567], ["S", 0.7445, 0.3489, 0.9955], ["S", 0.7471, 0.3484, 0.1151], ["Mo", 0.2454, 0.015, 0.0573], ["S", 0.9142, 0.6822, 0.9975], ["S", 0.9124, 0.6823, 0.116], ["Mo", 0.0793, 0.1829, 0.0556], ["S", 0.7474, 0.8516, 0.9952], ["S", 0.7452, 0.8499, 0.1156], ["Mo", 0.2456, 0.5156, 0.0555], ["S", 0.9132, 0.1828, 0.995], ["S", 0.913, 0.1834, 0.1155], ["Mo", 0.4124, 0.8502, 0.0562], ["S", 0.0799, 0.5168, 0.9955], ["S", 0.0793, 0.5142, 0.1159], ["Mo", 0.4118, 0.349, 0.0558], ["S", 0.0798, 0.0152, 0.9963], ["S", 0.0782, 0.0164, 0.1164], ["Mo", 0.5795, 0.6848, 0.0549], ["S", 0.2469, 0.3494, 0.9954], ["S", 0.2454, 0.3493, 0.1157], ["Mo", 0.7465, 0.0171, 0.0556], ["S", 0.4117, 0.6842, 0.9952], ["S", 0.4126, 0.6827, 0.1152], ["Mo", 0.5786, 0.1819, 0.0561], ["S", 0.2452, 0.8492, 0.9966], ["S", 0.2463, 0.8486, 0.117], ["Mo", 0.7448, 0.5156, 0.0559], ["S", 0.4104, 0.1807, 0.9973], ["S", 0.4133, 0.1836, 0.1168], ["Mo", 0.9124, 0.8497, 0.0562], ["S", 0.5787, 0.5161, 0.9956], ["S", 0.5765, 0.5183, 0.1142], ["Mo", 0.9133, 0.3492, 0.0551], ["S", 0.5792, 0.0163, 0.9958], ["S", 0.5799, 0.0162, 0.1161], ["O", 0.6028, 0.275, 0.8198], ["Ca", 0.2535, 0.5487, 0.3182], ["O", 0.3356, 0.8989, 0.4391], ["O", 0.559, 0.6977, 0.8544], ["Ca", 0.8547, 0.825, 0.4964], ["O", 0.2378, 0.3537, 0.3552], ["Ca", 0.8093, 0.3332, 0.7769], ["O", 0.6277, 0.2945, 0.7114], ["Mg", 0.5302, 0.3598, 0.6643], ["Ca", 0.7775, 0.7171, 0.7016], ["O", 0.4436, 0.6464, 0.2521], ["O", 0.7998, 0.2014, 0.483], ["O", 0.429, 0.7814, 0.5784], ["Mg", 0.1289, 0.7599, 0.2857], ["Ca", 0.959, 0.158, 0.831], ["Ca", 0.7326, 0.0247, 0.6759], ["Mg", 0.5129, 0.6746, 0.5107], ["O", 0.1, 0.6273, 0.4835], ["Mg", 0.3188, 0.1373, 0.6106], ["Ca", 0.9671, 0.98, 0.6116], ["O", 0.4572, 0.3139, 0.9087], ["Ca", 0.8758, 0.8101, 0.3258], ["Mg", 0.4006, 0.3265, 0.3557], ["Mg", 0.809, 0.0511, 0.4504], ["O", 0.4149, 0.0096, 0.8847], ["Mg", 0.9636, 0.5634, 0.5406], ["O", 0.0, 0.1676, 0.6586], ["O", 0.6635, 0.0163, 0.3935], ["Ca", 0.3505, 0.1793, 0.8316], ["Mg", 0.7445, 0.855, 0.8727], ["Ca", 0.1377, 0.0975, 0.7201], ["O", 0.1683, 0.2107, 0.8715], ["O", 0.4313, 0.2929, 0.2813], ["Mg", 0.7629, 0.0515, 0.3243], ["Ca", 0.5585, 0.7644, 0.3921], ["Mg", 0.1428, 0.562, 0.6714], ["Ca", 0.2675, 0.3954, 0.4412], ["Ca", 0.6098, 0.5166, 0.8673], ["O", 0.3708, 0.768, 0.3513], ["O", 0.2255, 0.1954, 0.5627], ["O", 0.047, 0.724, 0.7918], ["O", 0.0094, 0.0393, 0.3217], ["Mg", 0.3115, 0.9209, 0.3635], ["Mg", 0.5634, 0.6364, 0.7797], ["Mg", 0.7068, 0.3079, 0.4785], ["Ca", 0.2019, 0.3362, 0.6166], ["O", 0.2867, 0.5156, 0.6774], ["O", 0.8084, 0.5724, 0.6483], ["O", 0.867, 0.9203, 0.811], ["Mg", 0.9004, 0.7572, 0.8152], ["Ca", 0.0407, 0.7422, 0.6317], ["O", 0.3178, 0.2518, 0.6705], ["Mg", 0.4127, 0.3484, 0.5368], ["Mg", 0.0937, 0.1475, 0.5055], ["O", 0.097, 0.5383, 0.3815], ["O", 0.8245, 0.1423, 0.7529], ["O", 0.3394, 0.1207, 0.3739], ["Mg", 0.8814, 0.538, 0.2467], ["O", 0.29, 0.6413, 0.8001], ["Mg", 0.7042, 0.9564, 0.7851], ["O", 0.9558, 0.7391, 0.5499], ["Ca", 0.4255, 0.8049, 0.8552], ["O", 0.6329, 0.0936, 0.2863], ["Ca", 0.2414, 0.429, 0.8301], ["Ca", 0.5597, 0.5199, 0.2745], ["O", 0.5141, 0.3009, 0.5924], ["Mg", 0.2576, 0.6916, 0.425], ["O", 0.77, 0.4124, 0.3016], ["O", 0.0958, 0.8185, 0.3526], ["O", 0.9877, 0.4454, 0.717], ["O", 0.0646, 0.5631, 0.2707], ["O", 0.1539, 0.2795, 0.763], ["O", 0.8548, 0.7731, 0.4119], ["O", 0.6867, 0.8457, 0.3077], ["Ca", 0.5937, 0.2491, 0.249], ["O", 0.7009, 0.4801, 0.213], ["Ca", 0.0814, 0.9899, 0.4008], ["Ca", 0.1978, 0.8681, 0.5172], ["Ca", 0.6636, 0.9438, 0.5644], ["Ca", 0.6465, 0.5284, 0.4287], ["O", 0.0604, 0.5395, 0.6016], ["O", 0.0047, 0.3907, 0.826], ["O", 0.5216, 0.9685, 0.7905], ["Ca", 0.4959, 0.6546, 0.6388], ["Ca", 0.8282, 0.3854, 0.6495], ["Ca", 0.9763, 0.6477, 0.4137], ["O", 0.731, 0.8356, 0.624], ["O", 0.4351, 0.4224, 0.7973], ["Mg", 0.0458, 0.2093, 0.3562], ["O", 0.2179, 0.7578, 0.6866], ["O", 0.0182, 0.1564, 0.4302], ["Mg", 0.9517, 0.4379, 0.3275], ["Ca", 0.6778, 0.2292, 0.3618], ["Mg", 0.3632, 0.8738, 0.6298], ["O", 0.9527, 0.7453, 0.2514], ["Mg", 0.5372, 0.9843, 0.4579], ["O", 0.7469, 0.1648, 0.5991], ["Mg", 0.0075, 0.2762, 0.7212], ["O", 0.9019, 0.0371, 0.5345], ["O", 0.3715, 0.6214, 0.4562], ["O", 0.6205, 0.8002, 0.7337], ["O", 0.5407, 0.5389, 0.3576], ["Mg", 0.4919, 0.0916, 0.7354], ["Ca", 0.7114, 0.5643, 0.5745], ["O", 0.4121, 0.5153, 0.5652], ["O", 0.4256, 0.3337, 0.459], ["O", 0.6572, 0.627, 0.5018], ["O", 0.0998, 0.3445, 0.5162], ["O", 0.8221, 0.7252, 0.8904], ["O", 0.7263, 0.6007, 0.7883], ["Mg", 0.3379, 0.402, 0.7234], ["Ca", 0.9836, 0.368, 0.442], ["O", 0.5097, 0.9792, 0.6784], ["O", 0.7741, 0.4089, 0.5424], ["Mg", 0.0897, 0.5736, 0.7887], ["O", 0.1617, 0.0208, 0.4772], ["Mg", 0.5951, 0.4107, 0.7633], ["Ca", 0.468, 0.8763, 0.2758], ["O", 0.8967, 0.2488, 0.3463], ["Mg", 0.1522, 0.8507, 0.7369], ["O", 0.7194, 0.0224, 0.8654], ["Ca", 0.2319, 0.0867, 0.2906], ["O", 0.2518, 0.9424, 0.5982], ["O", 0.5253, 0.1397, 0.4955], ["O", 0.5437, 0.5185, 0.7024], ["O", 0.6339, 0.8752, 0.481], ["O", 0.2962, 0.0455, 0.757], ["Mg", 0.6179, 0.2159, 0.5657], ["Mg", 0.3646, 0.1265, 0.4526], ["O", 0.016, 0.8802, 0.6887], ["Mg", 0.9037, 0.2239, 0.547], ["Ca", 0.2367, 0.576, 0.542], ["O", 0.3031, 0.9329, 0.2759], ["Ca", 0.4084, 0.7881, 0.7342], ["Mg", 0.5966, 0.1039, 0.8481], ["O", 0.7832, 0.4219, 0.4186], ["H", 0.6909, 0.5085, 0.1792], ["H", 0.6272, 0.7863, 0.2802], ["H", 0.9493, 0.7864, 0.2192], ["H", 0.4122, 0.6277, 0.2169], ["H", 0.1994, 0.213, 0.9062], ["H", 0.8917, 0.7393, 0.9156], ["H", 0.3955, 0.0257, 0.9192], ["H", 0.5135, 0.2689, 0.9076]]}, "definitions": "The barrier for holes is the channel's valence edge less the insulator's, and that for electrons is the insulator's conduction edge less the channel's. By our own rule, the glass's valence edge passes over one filled level for every 20 anions, which in oxides usually puts it 0.2 to 0.7 eV under the highest, and with nitrogen can put it further. Its conduction edge passes over up to as many empty levels that are spread over fewer than ten atoms.", "run_times": ["r²SCAN and HSE06 on the channel in our DFT code, 2 runs (3 to 12 atoms): 8 to 30 s each on 16 vCPUs (AMD EPYC, Intel Xeon).", "melt, quench and vibrations of the glass with PET-MAD, 6 runs (120 atoms): 2,224 to 3,639 s each on 4 vCPUs (AMD EPYC).", "r²SCAN relaxation of the glass in our DFT code, 6 runs (120 atoms): 100 to 439 s each on 16 vCPUs (AMD EPYC, Intel Xeon).", "levels of the glass in our DFT code, once with HSE06 and twice with dielectric-dependent PBE0, 6 runs (120 atoms): 294 to 620 s each on 16 vCPUs (AMD EPYC).", "melt and quench of the film with PET-MAD, 16 runs (144 atoms): 1,894 to 3,994 s each on 4 vCPUs (AMD EPYC).", "relaxation of the sheet on the film with PET-MAD and D3, 16 runs (180 atoms): 524 to 746 s each on 4 vCPUs (AMD EPYC).", "r²SCAN+rVV10 relaxation of the stack in our DFT code, 16 runs (180 atoms): 77 to 166 s each on 16 vCPUs (AMD EPYC)."]}